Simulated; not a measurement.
{"formula": "SeO2", "space_group": "Pmc2_1", "property": "Raman spectrum", "method": {"name": "harmonic modes at Γ, from force constants by displacements in r²SCAN+rVV10, and Born charges and Raman tensors by perturbation theory in r²SCAN, with Placzek's formula for a powder's areas at 532 nm and 300 K, off resonance", "program": "The DFT code, with our own scripts for the modes, their symmetries and their areas", "known_error": "In our tests on 40 insulators, half of 110 measured Raman lines were met within 1.4%, and nine in ten within 7%; the line of largest area was the one that is measured strongest in 8 of 10 crystals (whose spectra we took from memory), and no efficiency was set against a measured one."}, "notes": ["Strongest means of largest area. Widths aren't calculated, and a narrow line may stand taller.", "Only a few kinds of bond are examined in naming a mode's motion, so it may also stretch others.", "The remaining notes are on the crystal's structure and ground state.", "The gap in r²SCAN+rVV10 is typically 20 to 30% too narrow, by our tests."], "caution": "Some of these results are doubtful; see the notes after them.", "structure": {"cell": {"a": 5.082, "b": 4.487, "c": 7.329}, "sites": [["Se", "2a", 0, 0.1265, 0], ["Se", "2b", 0.5, 0.2542, 0.3788], ["O", "2a", 0, 0.2679, 0.205], ["O", "2b", 0.5, 0.3906, 0.9222], ["O", "4c", 0.2506, 0.1493, 0.5427]], "relaxed_in": "r²SCAN+rVV10", "starting_structure": "a calculated one from the Materials Project"}, "values": {"lines_allowed_by_symmetry": 33, "strongest_line_cm-1": 885, "strongest_line_percent_of_area": 20, "strongest_line_efficiency_1e-9_per_cm_per_sr": 530, "total_efficiency_1e-9_per_cm_per_sr": 2600, "lines": [{"frequency_cm-1": 47, "symmetry": "A2", "area_percent_of_strongest": null, "kinetic_energy_and_motion": "Se 73%, O 27%"}, {"frequency_cm-1": 58, "symmetry": "A1", "area_percent_of_strongest": 5, "kinetic_energy_and_motion": "Se 73%, O 27%"}, {"frequency_cm-1": 99, "symmetry": "B2", "area_percent_of_strongest": 9, "kinetic_energy_and_motion": "Se 60%, O 40%"}, {"frequency_cm-1": 124, "symmetry": "A1", "area_percent_of_strongest": 22, "kinetic_energy_and_motion": "Se 55%, O 45%"}, {"frequency_cm-1": 128, "symmetry": "A2", "area_percent_of_strongest": 4, "kinetic_energy_and_motion": "O 95%"}, {"frequency_cm-1": 145, "symmetry": "B2", "area_percent_of_strongest": 1, "kinetic_energy_and_motion": "Se 66%, O 34%"}, {"frequency_cm-1": 150, "symmetry": "B1", "area_percent_of_strongest": 10, "kinetic_energy_and_motion": "O 98%"}, {"frequency_cm-1": 166, "symmetry": "B2", "area_percent_of_strongest": "<1", "kinetic_energy_and_motion": "Se 61%, O 39%"}, {"frequency_cm-1": 180, "symmetry": "A1", "area_percent_of_strongest": 28, "kinetic_energy_and_motion": "Se 55%, O 45%"}, {"frequency_cm-1": 191, "symmetry": "A2", "area_percent_of_strongest": 34, "kinetic_energy_and_motion": "Se 77%, O 23%"}, {"frequency_cm-1": 195, "symmetry": "B1", "area_percent_of_strongest": 16, "kinetic_energy_and_motion": "Se 76%, O 24%"}, {"frequency_cm-1": 253, "symmetry": "A2", "area_percent_of_strongest": 58, "kinetic_energy_and_motion": "O 97%"}, {"frequency_cm-1": 255, "symmetry": "B1", "area_percent_of_strongest": 15, "kinetic_energy_and_motion": "O 99%"}, {"frequency_cm-1": 263, "symmetry": "A1", "area_percent_of_strongest": 11, "kinetic_energy_and_motion": "O 64%, Se 36%"}, {"frequency_cm-1": 266, "symmetry": "B1", "area_percent_of_strongest": 7, "kinetic_energy_and_motion": "O 75%, Se 25%"}, {"frequency_cm-1": 267, "symmetry": "B2", "area_percent_of_strongest": 8, "kinetic_energy_and_motion": "O 64%, Se 36%"}, {"frequency_cm-1": 277, "symmetry": "A1", "area_percent_of_strongest": 11, "kinetic_energy_and_motion": "O 67%, Se 33%"}, {"frequency_cm-1": 291, "symmetry": "A2", "area_percent_of_strongest": 4, "kinetic_energy_and_motion": "O 85%, Se 15%"}, {"frequency_cm-1": 311, "symmetry": "B2", "area_percent_of_strongest": 3, "kinetic_energy_and_motion": "O 72%, Se 28%"}, {"frequency_cm-1": 342, "symmetry": "A1", "area_percent_of_strongest": 9, "kinetic_energy_and_motion": "O 83%, Se 17%"}, {"frequency_cm-1": 358, "symmetry": "B2", "area_percent_of_strongest": "<1", "kinetic_energy_and_motion": "O 85%, Se 15%"}, {"frequency_cm-1": 498, "symmetry": "A2", "area_percent_of_strongest": "<1", "kinetic_energy_and_motion": "O 95%; stretches Se–O"}, {"frequency_cm-1": 506, "symmetry": "B1", "area_percent_of_strongest": 3, "kinetic_energy_and_motion": "O 97%; stretches Se–O"}, {"frequency_cm-1": 514, "symmetry": "A2", "area_percent_of_strongest": 6, "kinetic_energy_and_motion": "O 78%, Se 22%; stretches Se–O"}, {"frequency_cm-1": 521, "symmetry": "B1", "area_percent_of_strongest": 2, "kinetic_energy_and_motion": "O 77%, Se 23%"}, {"frequency_cm-1": 576, "symmetry": "A1", "area_percent_of_strongest": 72, "kinetic_energy_and_motion": "O 76%, Se 24%; stretches Se–O"}, {"frequency_cm-1": 594, "symmetry": "B2", "area_percent_of_strongest": 14, "kinetic_energy_and_motion": "O 76%, Se 24%; stretches Se–O"}, {"frequency_cm-1": 693, "symmetry": "A1", "area_percent_of_strongest": 11, "kinetic_energy_and_motion": "O 93%; stretches Se–O"}, {"frequency_cm-1": 705, "symmetry": "B2", "area_percent_of_strongest": 2, "kinetic_energy_and_motion": "O 91%; stretches Se–O"}, {"frequency_cm-1": 885, "symmetry": "A1", "area_percent_of_strongest": 100, "kinetic_energy_and_motion": "O 86%; stretches Se–O"}, {"frequency_cm-1": 917, "symmetry": "B2", "area_percent_of_strongest": 7, "kinetic_energy_and_motion": "O 85%; stretches Se–O"}, {"frequency_cm-1": 919, "symmetry": "A1", "area_percent_of_strongest": 21, "kinetic_energy_and_motion": "O 86%; stretches Se–O"}, {"frequency_cm-1": 927, "symmetry": "B2", "area_percent_of_strongest": 3, "kinetic_energy_and_motion": "O 85%, Se 15%; stretches Se–O"}], "optical_modes_by_where_symmetry_allows_them": {"Raman": "7A2", "Raman and infrared": "10A1 + 6B1 + 10B2"}, "mean_electronic_permittivity": 3.98}, "ground_state": {"method": "r²SCAN+rVV10", "program": "dft", "energy_above_hull_meV_per_atom": 0, "magnetic_order": "none"}, "notes_on_the_results": {"notes": ["Its lines under 50 cm⁻¹ aren't counted among the strongest, in the shares or in the efficiencies. They lie close to the laser's own line, and their areas go nearly as the inverse square of an unsure frequency. As calculated, and in percent of the strongest line above 50 cm⁻¹, the area is 6 at 47 cm⁻¹.", "The line at 576 cm⁻¹ is 72% as strong as the strongest, so the calculation's error could make them change places.", "In the vibration at 885 cm⁻¹, with the largest move of an atom taken as 0.1 Å, the first-order changes of length include −0.02 to +0.12 Å for Se–O (1.63 to 1.81 Å long, and changing most at 1.63).", "For the three strongest lines above 50 cm⁻¹, the sites with at least 15% of the kinetic energy are: O1 (64%) and O2 (19%) in the A1 line at 885 cm⁻¹; O3 (73%) in the A1 line at 576 cm⁻¹; O2 (69%) and O1 (18%) in the A2 line at 253 cm⁻¹. An element's sites are numbered in the structure's order.", "Polar modes are given at their transverse frequencies, with only the Raman area that is scattered within about 15 cm⁻¹ of those. Their longitudinal and oblique waves scatter at other frequencies, up to 956 cm⁻¹, and are left out of the lines, the total and the shares.", "A separate calculation of its harmonic spectrum, by frozen waves, found no imaginary mode at its own wavevectors."]}, "run_times": {"this_property": ["r²SCAN+rVV10 finite-difference Γ-point phonons with their ground state (12 atoms, 72 k-points): 51 s on 16 vCPUs (AMD EPYC).", "r²SCAN DFPT permittivity and Born charges with their ground state (12 atoms, 72 k-points, further k-points of its own for the field's response): 31 s on 4 vCPUs (Intel Xeon 6975P-C).", "r²SCAN DFPT Raman tensors and χ⁽²⁾ with their ground state (12 atoms, 36 k-points, 144-point k-mesh for the density and further k-points of its own for the field's response): 35 s on 16 vCPUs (AMD EPYC).", "Together these used 25 vCPU-minutes."]}}